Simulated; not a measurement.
{"formula": "Sc3Al", "space_group": "P6_3/mmc", "property": "orbital make-up of the electronic states", "method": {"name": "r²SCAN, with Löwdin's projections of the states", "program": "our DFT code", "known_error": "In our tests on 61 crystals, our DFT code and VASP agreed within 0.05 eV on a centre and 1 point on a share nine times in ten, but another choice of orbitals often changes a share by 10 to 60% of itself, and typically moves a centre by 0.1 eV, or by 0.3 for an early metal's d and 0.7 for a metal's p."}, "notes": ["Our DFT code projects the states on free atoms' orbitals, made orthogonal by Löwdin's method, and our own script averages over energy, so counts and shares are approximate.", "A shell's centre is the mean energy of the middle 80% of its filled states, over all its element's atoms, and its marks are the means around their 10% and 90% points. Its count includes its share of the bonds, so a formally empty shell has one too.", "Energies are from the Fermi level, and states are counted down to −17 eV. A shell may have gaps between its marks, so its centre is a mean and needn't be a level. Weight in a distant band can pull a mark far out, and the centre too.", "Densities of states are of both spins, and are converged to about 5%, except beside narrow peaks and in dips. Those at the Fermi level are averaged over about 0.1 eV, so beside a steep edge they take in its tail.", "The rest of the states lies in shells that aren't named, such as most elements' outer s, or in no orbital, as between the atoms. Most metals' empty p shells aren't projected on, so their neighbours' counts and shares take in part of that weight.", "The d shell of Sc is wide enough to take in part of the neighbours' states, so its weight in the filled states and at the Fermi level can be too high.", "The remaining notes are on the crystal's structure and ground state.", "r²SCAN can give a metal moments that are too large, or that the real one lacks, and can choose the wrong order."], "values": {"filled_shells": {"Sc 3d": {"electrons_per_atom": 1.9, "centre_eV": -1.16, "lower_mark_eV": -3.1, "upper_mark_eV": -0.2}, "Al 3p": {"electrons_per_atom": 2.8, "centre_eV": -1.89, "lower_mark_eV": -3.6, "upper_mark_eV": -0.8}}, "states_at_the_fermi_level_per_eV_per_atom": 0.88, "mean_states_per_eV_per_atom_in_ranges_from_the_fermi_level": {"−1.5 to 0 eV": 0.96, "−0.3 to 0 eV": 0.77, "0 to 0.3 eV": 0.96, "0 to 1.5 eV": 1.15}, "shares_at_the_fermi_level_percent": {"Sc 3d": 87, "Al 3p": 5, "the rest": 8}, "states_at_the_fermi_level_per_eV_per_atom_of_its_element": {"Sc 3d": 1.02, "Al 3p": 0.18}}, "structure": {"cell": {"a": 6.29, "c": 10.204}, "sites": [["Sc", "6g", 0.5, 0, 0], ["Sc", "6h", 0.8376, 0.6752, 0.25], ["Al", "2a", 0, 0, 0], ["Al", "2c", "1/3", "2/3", 0.25]], "relaxed_in": "r²SCAN", "starting_structure": "a calculated one from the Alexandria database"}, "ground_state": {"method": "r²SCAN", "program": "our DFT code", "energy_above_hull_meV_per_atom": 18, "magnetic_order": "ferromagnetic"}, "notes_on_the_results": {"notes": ["Within 1.5 eV of the Fermi level the density of states, per eV and atom and averaged over about 0.1 eV, is highest (1.48) at −1.20 eV. It stays above half of that from −1.63 to −0.38 eV, which reaches beyond those 1.5 eV. Within 1.5 eV of the Fermi level it is lowest (0.70) at −0.30 eV.", "The remaining notes are on the crystal's structure and ground state.", "The crystal lies 18 meV per atom above another structure of this formula, one from the Materials Project in space group P6_3/mmc too but with its atoms arranged differently."]}, "run_times": {"this_property": ["Our DFT code, r²SCAN single point with density of states (16 atoms, 196 k-points, 1,008-point k-mesh for the density of states, spin-polarised): 38 s on 16 vCPUs (AMD EPYC)."]}}